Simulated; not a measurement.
{"formula": "FeIr", "space_group": "Pm-3m", "property": "Bader charges", "method": {"name": "r²SCAN, with Bader's analysis of the density", "program": "our DFT code", "known_error": "In our tests on over 100 crystals, our DFT code's and VASP's mean charges of an element differed by 0.01 e in the median, and by about 0.3 e at most, in perchlorates, where our DFT code's match a calculation with all the electrons."}, "notes": ["A Bader charge is not an oxidation state: in a salt it's usually smaller, and in an alloy it also counts how the atoms share the space.", "Our own script averages the atoms' charges, and gives any maximum of the density on a bond between two like atoms of a non-metal or metalloid to those atoms.", "Electrons between the atoms, as in an electride, count as an atom's unless the density has a maximum there.", "The values leave out spin–orbit coupling.", "The remaining notes are on the crystal's structure and ground state.", "r²SCAN can give a metal moments that are too large, or that the real one lacks, and can choose the wrong order."], "structure": {"cell": {"a": 2.99}, "sites": [["Fe", "1a", 0, 0, 0], ["Ir", "1b", 0.5, 0.5, 0.5]], "relaxed_in": "r²SCAN", "starting_structure": "a calculated one from the Open Quantum Materials Database"}, "values": {"mean_charges_e": {"Fe": 0.84, "Ir": -0.84}, "mean_basin_volumes_Å3": {"Fe": 9.2, "Ir": 17.6}}, "ground_state": {"method": "r²SCAN", "program": "our DFT code", "energy_above_hull_meV_per_atom": 0, "magnetic_order": "antiferromagnetic"}, "notes_on_the_results": {"notes": ["The remaining notes are on the crystal's structure and ground state.", "The crystal's relaxation began in space group Pmma with 4 atoms in the primitive cell, and ended within 0.03 Å of the higher symmetry of space group Pm-3m."]}, "run_times": {"this_property": ["Our DFT code, r²SCAN single point with Bader charges (8 atoms, 810 k-points, spin-polarised): 30 s on 16 vCPUs (AMD EPYC)."]}}